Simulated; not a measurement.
{"formula": "Y2Ti2O7", "space_group": "Cmc2_1", "property": "relaxed structure and formation energy", "method": {"name": "r²SCAN", "program": "dft", "known_error": "On oxides and halides in our tests, it missed measured formation enthalpies by 0.07 eV per atom and volumes by 1% on average. Its competing phases and elements may have used any of our builds. Put on one zero, their energies agreed within 0.13 meV per atom in nine of ten, but about one magnetic run in fifty ended in another state."}, "notes": ["A learned potential took the relaxation's first steps, and DFT finished it. No distortion of lower symmetry was looked for, except any that an order of spins or orbitals brings, so the crystal may be unstable against one.", "The hull is built from a list of measured and predicted phases of these elements, in the same method. Most of those were relaxed by a learned potential and then loosely by DFT, which in a few left the potential's cell as it was.", "In our tests the cohesive energies of 22 transition metals missed by 0.4 eV per atom on average, and a compound carries its elements' errors in proportion.", "A label such as Y1 counts that element's sites, in the structure's order.", "The formation energy is relative to hcp Y (ferromagnetic in r²SCAN, unlike the real metal; the moments lower that metal by about 40 meV per Y atom), ω-Ti (lower in r²SCAN than its usual form) and O₂ molecules.", "In a wide-gap oxide of Ti, V, Nb, Ta, Mo or W, the gap in r²SCAN is typically 0 to 15% below the measured edge of absorption, by our tests."], "caution": "Some of these results are doubtful; see the notes after them.", "structure": {"cell": {"a": 3.704, "b": 25.003, "c": 5.611}, "sites": [["Y", "4a", 0, 0.0472, 0], ["Y", "4a", 0, 0.206, 0.4433], ["Ti", "4a", 0, 0.3377, 0.5011], ["Ti", "4a", 0, 0.4338, 0.0271], ["O", "4a", 0, 0.046, 0.5845], ["O", "4a", 0, 0.1476, 0.0683], ["O", "4a", 0, 0.2771, 0.707], ["O", "4a", 0, 0.2982, 0.235], ["O", "4a", 0, 0.3711, 0.8945], ["O", "4a", 0, 0.4113, 0.3652], ["O", "4a", 0, 0.4789, 0.7551]], "relaxed_in": "r²SCAN", "before_relaxation": {"source": "a guess, made by putting other elements into another crystal's structure, and relaxing or resizing it with learned potentials", "space_group": "Cmc2_1", "cell": {"a": 3.68, "b": 25.129, "c": 5.632}, "sites": [["Y", "4a", 0, 0.0464, 0], ["Y", "4a", 0, 0.2053, 0.4412], ["Ti", "4a", 0, 0.3373, 0.4979], ["Ti", "4a", 0, 0.4331, 0.0276], ["O", "4a", 0, 0.0463, 0.5861], ["O", "4a", 0, 0.1474, 0.0692], ["O", "4a", 0, 0.2772, 0.7029], ["O", "4a", 0, 0.2986, 0.2307], ["O", "4a", 0, 0.3707, 0.8951], ["O", "4a", 0, 0.4112, 0.365], ["O", "4a", 0, 0.4785, 0.7564]]}}, "values": {"formation_energy_eV_per_atom": -3.594, "energy_above_hull_meV_per_atom": 61, "cohesive_energy_eV_per_atom": 7.0, "band_gap_eV": 3.74, "gap_is_direct": false, "least_direct_gap_eV": 3.77, "density_g_per_cm3": 4.93, "volume_Å3_per_atom": 11.81, "magnetic_order": "none", "dimensions_of_bonding": 3, "is_polar": true, "nearest_neighbours_Å": {"Ti–O": 1.74, "Y–O": 2.25}, "neighbours": {"Y1": "9 O (7 at 2.25 to 2.54 and 2 at 2.87 Å) [1 more O at 3.28 Å]", "Y2": "9 O at 2.31 to 2.69 Å", "Ti1 and Ti2": "6 O (5 at 1.74 to 1.99 and 1 at 2.36 to 2.53 Å) [TiO₆ octahedron, uneven bonds, angles 72 to 108°]", "O1 and O2": "2 Ti at 1.93 to 1.95 Å (144 to 148° apart) and 2 Y at 2.33 to 2.56 Å", "O3 and O4": "1 Ti at 1.79 to 1.90 Å and 3 Y at 2.31 to 2.59 Å", "O5": "2 Ti at 1.74 and 2.36 Å (136° apart) and 2 Y at 2.69 Å", "O6": "2 Ti at 1.98 and 1.99 Å (129° apart) and 2 Y at 2.25 Å", "O7": "2 Ti at 1.90 and 2.53 Å and 4 Y (2 at 2.43 and 2 at 2.87 Å)"}, "shortest_distances_of_other_pairs_Å": {"Y–Ti": 3.27, "Ti–Ti": 3.59, "Y–Y": 3.66}, "lowest_mixture_of_other_formulas": [{"formula": "Y2Ti4O11", "space_group": "C2/c", "share_of_atoms": 0.515, "formation_energy_eV_per_atom": -3.535, "structure_is_by_analogy": true}, {"formula": "Y2TiO5", "space_group": "Pnma", "share_of_atoms": 0.485, "formation_energy_eV_per_atom": -3.742, "structure_is_from": "the Materials Project"}], "energy_above_that_mixture_meV_per_atom": 42}, "measured": ["Measured on Y2Ti2O7 (pyrochlore, Fd-3m): density 5.03 g/cm³ (directly measured density).", "Measured on Y2Ti2O7 (Fd-3m): formation enthalpy -3870 kJ/mol (powder, 298.15 K, oxide melt solution calorimetry).", "Measured on Y2Ti2O7 (Fd-3m): formation enthalpy -3874 kJ/mol, or -3.65 eV/atom (298 K).", "Measured on Y2Ti2O7 (Fd-3m): volume 11.70 Å³/atom (293 K, diffraction)."], "notes_on_the_results": {"notes": ["Through its 9 O, Y1 shares faces with 4 Y and 4 Ti, edges with 2 Ti, and corners with 5 Y and 2 Ti. Through its 9 O, Y2 shares faces with 2 Y and 2 Ti, edges with 4 Y and 1 Ti, and corners with 1 Y and 4 Ti. Through its 6 O, Ti1 shares faces with 2 Y, edges with 3 Y, and corners with 2 Y and 4 Ti (Ti–O–Ti 129 to 148°). Through its 6 O, Ti2 shares faces with 4 Y, and corners with 4 Y and 6 Ti (Ti–O–Ti 129 to 157°).", "The crystal lies 61 meV per atom above another structure of this formula, one built by analogy with a form of Nd₂Ti₂O₇, in space group P2_1. That structure has a formation energy of −3.655 eV per atom and 11.7 Å³ per atom, and is listed with 44 atoms in its primitive cell. On its own mesh of k-points, that structure's gap is 3.5 eV in r²SCAN.", "Another structure of this formula, a measured one (COD 4030878) in space group Fd-3m, lies 52 meV per atom below the crystal.", "The relaxed crystal is itself among the listed phases, one built by analogy with a form of La₂Ti₂O₇.", "No moments survive from a start with parallel spins.", "The band gap is indirect, from a point near k = (0.45, 0.96, 0.24) to a point near k = (0, 1, 0.28). The least direct gap lies at a point near k = (0, 0, 0.43). Here k is in the reciprocal axes of the conventional cell."]}, "run_times": {"relaxation_and_ground_state": ["The learned potential PET-MAD, first guess at the structure, which DFT may not use (22 atoms): 15 s on 4 vCPUs (Intel Xeon).", "r²SCAN single point, 2 runs (22 atoms): 41 s (48 k-points, spin-polarised) and 43 s (160 k-points) on 4 vCPUs (AMD EPYC).", "r²SCAN relaxation (22 atoms, 48 k-points, 7 steps): 14 s on 16 vCPUs (AMD EPYC).", "r²SCAN single point with band energies, 2 runs (22 atoms, 48 k-points): 16 s (bands at 46 k-points) and 19 s (bands at 64 k-points) on 16 vCPUs (AMD EPYC).", "r²SCAN single point with band energies (22 atoms, 48 k-points, bands at 25 k-points): 32 s on 4 vCPUs (AMD EPYC).", "Together these used 22 vCPU-minutes."]}}